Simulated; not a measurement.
{"formula": "TiO2", "space_group": "P4_2/mnm", "property": "the gap and the moments in a hybrid functional", "method": {"name": "a hybrid functional, starting from the crystal as relaxed in r²SCAN", "program": "dft", "settings": {"hybrid": "r2SCANh"}, "run_in": "r²SCANh", "as_run": ["The DFT code calculated the crystal as relaxed in r²SCAN, with no atom moved, in r²SCANh, which has 10% exact exchange at every range, with the rest of exchange and correlation from r²SCAN."], "in_general": "Bands and any moments are made self-consistent in the hybrid from the ground state's magnetic order, with atoms held and without spin–orbit coupling. The less a crystal screens, the more exact exchange it needs. In our tests against 125 nonmagnetic solids' measured gaps, HSE06 was mostly nearer where PBE0 gave under 5 eV, which averaged 0.5 too wide. PBE0 was nearer above. Beyond 6.5 eV both fell short. The DFT code gives the levels and the moments, and our own scripts find the band edges among them."}, "notes": ["The DFT code calculated the crystal as relaxed in r²SCAN, with no atom moved, in r²SCANh, which has 10% exact exchange at every range, with the rest of exchange and correlation from r²SCAN."], "structure": {"cell": {"a": 4.597, "c": 2.953}, "sites": [["Ti", "2a", 0, 0, 0], ["O", "4f", 0.3046, 0.3046, 0]], "relaxed_in": "r²SCAN", "starting_structure": "a measured one from the Crystallography Open Database"}, "values": {"band_gap_by_r²SCANh_in_eV": 3.07}, "notes_on_the_results": {"notes": ["Band gap (r²SCANh): 3.07 eV, direct, at Γ. r²SCAN's own gap is 2.22 eV, and direct."]}, "run_times": {"this_calculation": ["r²SCANh single point with band energies (6 atoms, 200 k-points, bands at 3 k-points): 92 s on 16 vCPUs (Intel Xeon)."]}}